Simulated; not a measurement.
{"formula": "KCe2Br7", "space_group": "Cmmm", "property": "refractive index and optical absorption", "method": {"name": "r²SCAN+U by independent particles, moved to HSE06's gap, without excitons, local fields, phonons or spin–orbit coupling", "program": "dft", "known_error": "We have no test on magnets, and in our tests on 54 other crystals with direct gaps over 1.2 eV, it missed the refractive index measured below the gap by 3% on average."}, "notes": ["Spin–orbit coupling, which is left out, splits a partly filled f shell, and may change the gap and this spectrum markedly.", "The onsets share the error of HSE06's gap. We have no test on such magnets, and in our tests on 44 magnetic insulators of 3d metals HSE06 missed the measured gap by 0.7 eV on average.", "The remaining notes are on the crystal's structure and ground state.", "In our tests on UO₂, CeO₂ and CeF₃, the gap in r²SCAN+U was about 1 to 3 eV too narrow (against the measured gaps in Chen and Kaltsoyannis, J. Phys. Chem. C 126, 11426, 2022; Lukens et al., Chemical Science, 2023; and Itoh et al., Journal of Luminescence, 2009).", "r²SCAN+U can choose the wrong magnetic order, or give one to a crystal that really has none."], "caution": "Some of these results are doubtful; see the notes after them.", "structure": {"cell": {"a": 9.311, "b": 14.723, "c": 5.795}, "sites": [["K", "2a", 0, 0, 0], ["Ce", "4j", 0, 0.3002, 0.5], ["Br", "2c", 0.5, 0, 0.5], ["Br", "4i", 0, 0.2826, 0], ["Br", "8q", 0.1883, 0.1354, 0.5]], "relaxed_in": "r²SCAN+U (U = 1 eV on Ce)", "starting_structure": "a calculated one from the Alexandria database"}, "values": {"refractive_index_at_long_wavelengths": 1.7, "electronic_permittivity": 2.88, "refractive_index_at_589_nm": 1.72, "refractive_index_at_589_nm_by_polarisation": {"along a": 1.73, "along b": 1.74, "along c": 1.7}, "birefringence_at_long_wavelengths": 0.039, "birefringence_at_589_nm": 0.043, "abbe_number": 38, "onset_of_direct_absorption_at_1_per_μm_eV": 4.97, "onset_above_band_gap_eV": 0.74, "onset_of_direct_absorption_at_10_per_μm_eV": 5.86, "direct_absorption_at_589_nm_per_μm": 0, "efficiency_of_an_ideal_solar_cell_0.5_μm_thick_by_direct_absorption_percent": 0.0}, "ground_state": {"method": "r²SCAN+U", "program": "dft", "energy_above_hull_meV_per_atom": 70, "magnetic_order": "antiferromagnetic", "kind_of_order_is_decided_in_this_method": false}, "notes_on_the_results": {"notes": ["Every transition is moved up by 2.33 eV, which makes the least direct gap 4.39 eV, as in HSE06. The band gap in HSE06 is 4.23 eV, and without phonons nothing is absorbed between the two.", "The transition across r²SCAN+U's least direct gap is forbidden or nearly so: its Kane energy 2|p|²/m is under 0.01 eV. The first transition at that point whose mean Kane energy is 1 eV or more lies 3.04 eV higher.", "Direct absorption that is under 1 per μm, but can still matter in a thick piece, begins at the least direct gap of 4.39 eV.", "Some polarisation reaches 1 per μm at 4.96 eV, and at 5.68 eV all of them do, a spread of 0.73 eV. By axis, it is first reached at 4.97 eV along a, 4.96 eV along b and 5.68 eV along c.", "Up to 11 eV, the mean ε₂, smoothed by 0.1 eV, has peaks of 0.35 at 5.2 eV, 0.83 at 6.0 eV, 3.5 at 7.7 eV and 4.6 at 9.0 eV.", "The shift exceeds the gap that it corrects, so the strength of the absorption near the edge is uncertain. Where that absorption is strong, the index is uncertain too, even at long wavelengths. In a magnet one shift for all transitions is crude, and those within an ion's own shell, which colour many such crystals, are missing. r²SCAN+U misplaces the f levels of Ce, so the transitions from or to them are unreliable.", "The remaining notes are on the crystal's structure and ground state.", "The magnetic order is undecided, since the lowest states are too close to rank with confidence.", "The gap depends on the order: in r²SCAN+U and on the same k-points, another state, with a net moment of 2.0 μB per formula unit, has a gap that is 0.14 eV narrower."]}, "run_times": {"this_property": ["HSE06 single point with band energies (20 atoms, 16 k-points, bands at 5 k-points, spin-polarised): 4.7 min on 32 vCPUs (AMD EPYC).", "r²SCAN+U single point with independent-particle optics, 2 runs (20 atoms, 48 k-points, spin-polarised): 63 s (1 k-point for the optics, 91 empty bands) and 24 min (180 empty bands, k·p interpolation between the k-points) on 16 vCPUs (Intel Xeon).", "Together these used 9.3 vCPU-hours."]}}